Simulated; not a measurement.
{"material": "P6₃/mmc WB₂(10-12) on P4/mmm PdHg(101)", "family": "joints between two conductors", "design": {"substrate": "PdHg", "film": "WB2", "fit": 1}, "method": "One abrupt interface between two stoichiometric slabs in vacuum, at 0 K, with the film strained to the substrate. Indices are on the axes of each space group's standard setting. Each crystal was relaxed beforehand in r²SCAN+rVV10 in VASP. The learned potential PET-MAD ranked its faces and endings, and with D3 chose the arrangement, and but for magnetic metals and some other magnets set the film's thinning and inner displacements and each slab's far face, which DFT holds as they are. r²SCAN+rVV10 in our DFT code (PAW, 480 eV, dipole correction) relaxed up to 6 Å on each side of the interface, and the same atoms of each slab alone, for up to three pairs of endings. The values are those of the pair with the highest work of separation less the cost of its two cuts, which is the potential's less what the bare slabs gain in DFT.", "check_against_measurements": {"summary": "The works were compared with published values for 30 pairs. The 6 pairs of solid elements, whose values rest on estimated surface energies, were 0.27 J/m² off (root mean square), but the 24 of a metal on a carbide, nitride or boride, mostly measured as liquid drops and then raised by 28% (the median by which the solid metals' calculated surface energies exceed their liquids' measured surface tensions), were 1.3 J/m² too high on average, and their differences hardly beat predicting none (1.15 against 1.26 J/m²). The work functions of 41 faces, nearly all of elements, were 0.31 eV off, and 0.11 eV too low on average. Works between other compounds, and the distance, are unchecked. About a fifth of the library was added after this comparison: most of its magnets, ordered alloys and semimetals, every crystal of over 24 atoms, and those with Pr, Nd or a noble gas.", "properties": {"work of separation": {"bar": "missed, with an error in a change of 1.18 J/m², against a bar of 0.45 and 1.44 for predicting no change", "least_change_taken_as_resolved": "1.45 J/m²"}, "contact potential": {"bar": "missed, with an error in a change of 0.41 eV, against a bar of 0.30 and 0.82 for predicting no change", "least_change_taken_as_resolved": "0.45 eV"}}}, "warnings": ["Nothing tests how far the two crystals would react in time, or whether this interface could be grown. Other faces, endings or oxygen contents can give very different values."], "caution": "Some of these results are doubtful; see the notes after them.", "substrate": {"formula": "PdHg", "space_group": "P4/mmm", "lattice_lengths_A": [3.03, 3.03, 3.791], "face": "(101)", "cells_in_the_ending": 1, "outer_planes_before_relaxing": "PdHg, PdHg at 2.4 Å", "on_the_relaxed_bare_face": "each element's outermost atom lies at a depth of 0.0 Å for Hg and 0.3 Å for Pd", "bare_work_function_eV": 4.67}, "film": {"formula": "WB2", "space_group": "P6_3/mmc", "lattice_lengths_A": [3.006, 3.006, 13.93], "face": "(10-12)", "cells_in_the_ending": 1, "outer_planes_before_relaxing": "WB, WB₂ at 0.7 Å, WB₃ at 1.2 Å, B₂ at 1.7 Å", "on_the_relaxed_bare_face": "each element's outermost atom lies at a depth of 0.0 Å for B and 0.1 Å for W", "note": "The lattice lengths are the unstrained crystal's, and the bare levels the strained film's.", "bare_work_function_eV": 4.73}, "fit": "1 cell of WB₂(10-12) on 3 of PdHg(101), with [1-210] along [010], in 44.1 Å² and 90 atoms; the film is strained by +0.8% and −2.1% in the plane and +0.6% along its normal", "values": {"work_of_separation_J_per_m2": 2.68, "shortest_distance_across_A": 2.12, "contact_potential_eV": 0.05}, "standard_errors": {}, "definitions": {"work_of_separation_J_per_m2": "The energy to part the interface into two relaxed slabs, with the film still strained.", "shortest_distance_across_A": "The shortest distance between an atom of the substrate and one of the film.", "contact_potential_eV": "The film's work function less the substrate's, on the bare faces that join."}, "search": ["the learned potential PET-MAD, with D3's dispersion, relaxed 32 placings, and has a work of separation of 2.84 J/m² for this one", "PdHg ends, before relaxing and in one cell of its face, in PdHg, PdHg at 2.4 Å", "WB₂ ends, before relaxing and in one cell of its face, in WB, WB₂ at 0.7 Å, WB₃ at 1.2 Å, B₂ at 1.7 Å", "PdHg's (101) is (111) on the fcc-like axes that are often used for it"], "other_endings": [], "bonding": "shortest distance across 2.12 Å (B–Pd, the film's atom first); contacts within 1.17 times their covalent radii and 0.7 Å of both atoms' shortest: B–Pd 13.6 per nm² at 2.12–2.34 Å, W–Pd 4.5 per nm² at 2.73 Å, W–Hg 11.3 per nm² at 2.90–3.36 Å", "structure": {"cell_A": [[3.03, 0.0, 0.0], [0.0, 14.558, 0.0], [0.0, 0.0, 38.4]], "symbols": "Pd Hg Pd Hg Pd Hg Pd Hg Pd Hg Pd Hg Pd Hg Pd Hg Pd Hg Pd Hg Pd Hg Pd Hg Pd Hg Pd Hg Pd Hg W B B B W B B W B B B W W B B B W B B W B B B W W B B B W B B W B B B W W B B B W B B W B B B W W B B B W B B W B B B W", "substrate_atoms": 30, "positions_from_the_learned_potential_A": [[3.02, 2.02, 7.95], [1.51, 4.41, 7.68], [3.03, 4.0, 10.2], [1.51, 1.54, 10.21], [0.0, 1.07, 12.54], [1.51, 3.5, 12.54], [0.0, 3.1, 14.84], [1.52, 0.69, 15.02], [1.55, 0.07, 18.8], [0.03, 2.07, 17.37], [3.02, 6.87, 7.95], [1.51, 9.27, 7.68], [3.03, 8.85, 10.2], [1.51, 6.39, 10.21], [0.0, 5.92, 12.54], [1.51, 8.35, 12.54], [0.0, 7.97, 15.01], [1.52, 5.56, 14.85], [0.02, 5.01, 17.1], [1.51, 7.64, 17.43], [3.02, 11.72, 7.95], [1.51, 14.12, 7.68], [3.03, 13.7, 10.2], [1.51, 11.24, 10.21], [0.0, 10.78, 12.54], [1.51, 13.2, 12.54], [0.0, 12.83, 14.8], [1.52, 10.37, 14.98], [0.02, 10.03, 17.56], [1.52, 12.48, 17.1], [0.03, 4.15, 30.72], [1.55, 2.51, 30.67], [1.55, 12.87, 30.06], [0.03, 6.16, 29.83], [0.03, 11.2, 29.92], [1.55, 9.5, 29.9], [0.03, 1.95, 30.25], [1.55, 0.47, 29.45], [1.55, 5.43, 29.63], [0.03, 13.33, 29.4], [0.03, 9.1, 29.21], [1.55, 7.46, 28.71], [1.54, 3.37, 28.45], [0.03, 1.67, 28.21], [0.03, 12.09, 27.85], [1.54, 5.4, 27.62], [1.55, 10.35, 27.63], [0.03, 8.64, 27.4], [1.54, 1.36, 27.38], [0.03, 14.16, 27.09], [0.03, 4.52, 27.09], [1.55, 12.43, 26.84], [1.54, 8.33, 26.56], [0.03, 6.58, 26.3], [0.03, 2.49, 25.99], [1.54, 0.75, 25.75], [1.54, 11.22, 25.45], [0.03, 4.55, 25.22], [0.03, 9.48, 25.19], [1.54, 7.74, 24.93], [0.03, 0.46, 24.93], [1.54, 13.27, 24.67], [1.54, 3.64, 24.64], [0.03, 11.53, 24.4], [0.03, 7.44, 24.11], [1.54, 5.7, 23.85], [1.54, 1.6, 23.58], [0.03, 14.41, 23.31], [0.03, 10.33, 23.01], [1.54, 3.67, 22.78], [1.54, 8.59, 22.75], [0.03, 6.86, 22.46], [1.54, 14.1, 22.47], [0.03, 12.38, 22.22], [0.03, 2.76, 22.25], [1.54, 10.66, 21.96], [1.54, 6.54, 21.64], [0.03, 4.81, 21.43], [0.03, 0.71, 21.19], [1.54, 13.54, 20.8], [1.54, 9.45, 20.56], [0.03, 2.77, 20.39], [0.03, 7.72, 20.32], [1.54, 6.03, 19.91], [0.03, 13.22, 19.93], [1.54, 11.52, 19.83], [1.54, 1.93, 19.97], [0.03, 9.83, 19.67], [0.03, 5.68, 19.18], [1.54, 3.94, 19.13]], "relaxed_positions_A": [[3.02, 2.02, 7.95], [1.51, 4.41, 7.68], [3.03, 4.0, 10.2], [1.51, 1.54, 10.21], [0.0, 1.07, 12.54], [1.51, 3.5, 12.54], [0.0, 3.07, 14.83], [1.52, 0.64, 15.02], [1.54, 0.07, 18.84], [0.03, 2.05, 17.37], [3.02, 6.87, 7.95], [1.51, 9.27, 7.68], [3.03, 8.85, 10.2], [1.51, 6.39, 10.21], [0.0, 5.92, 12.54], [1.51, 8.35, 12.54], [0.0, 7.96, 14.99], [1.52, 5.54, 14.86], [0.02, 5.0, 17.09], [1.52, 7.67, 17.4], [3.02, 11.72, 7.95], [1.51, 14.12, 7.68], [3.03, 13.7, 10.2], [1.51, 11.24, 10.21], [0.0, 10.78, 12.54], [1.51, 13.2, 12.54], [0.0, 12.77, 14.78], [1.52, 10.35, 14.98], [0.01, 10.05, 17.57], [1.52, 12.51, 17.09], [0.03, 4.16, 30.76], [1.54, 2.52, 30.71], [1.54, 12.88, 30.1], [0.03, 6.17, 29.86], [0.03, 11.21, 29.95], [1.54, 9.52, 29.93], [0.03, 1.96, 30.29], [1.54, 0.48, 29.49], [1.54, 5.44, 29.67], [0.03, 13.34, 29.44], [0.03, 9.11, 29.25], [1.54, 7.47, 28.75], [1.54, 3.38, 28.49], [0.03, 1.68, 28.25], [0.03, 12.1, 27.88], [1.54, 5.41, 27.66], [1.54, 10.36, 27.67], [0.03, 8.65, 27.44], [1.54, 1.37, 27.42], [0.03, 14.17, 27.13], [0.03, 4.53, 27.13], [1.54, 12.44, 26.88], [1.54, 8.34, 26.6], [0.03, 6.59, 26.34], [0.03, 2.5, 26.03], [1.54, 0.76, 25.79], [1.54, 11.23, 25.49], [0.03, 4.56, 25.26], [0.03, 9.49, 25.23], [1.54, 7.75, 24.97], [0.03, 0.47, 24.97], [1.54, 13.28, 24.71], [1.54, 3.66, 24.68], [0.03, 11.54, 24.44], [0.03, 7.45, 24.14], [1.54, 5.71, 23.89], [1.54, 1.61, 23.61], [0.03, 14.42, 23.33], [0.03, 10.34, 23.03], [1.54, 3.67, 22.81], [1.54, 8.61, 22.76], [0.03, 6.85, 22.5], [1.54, 14.11, 22.49], [0.03, 12.4, 22.24], [0.03, 2.77, 22.27], [1.54, 10.66, 21.98], [1.54, 6.53, 21.68], [0.03, 4.81, 21.45], [0.03, 0.72, 21.21], [1.54, 13.53, 20.81], [1.54, 9.44, 20.56], [0.03, 2.78, 20.39], [0.03, 7.7, 20.39], [1.54, 6.04, 19.93], [0.03, 13.22, 19.93], [1.54, 11.52, 19.82], [1.54, 1.94, 19.97], [0.03, 9.82, 19.68], [0.03, 5.69, 19.2], [1.54, 3.97, 19.12]], "largest_force_eV_per_A": 0.023}, "notes_on_the_results": {"warnings": ["The joined cell has rearranged, moving an atom of Pd in PdHg by 2.2 Å, and another search could end elsewhere."]}, "run_times": ["structure search with the learned potential PET-MAD and D3 (90 atoms): 254 s on 16 vCPUs (AMD EPYC).", "r²SCAN+rVV10 relaxation of a slab in our DFT code, 3 runs (30 to 90 atoms): 64 to 192 s each on 16 vCPUs (AMD EPYC).", "r²SCAN+rVV10 single point of a slab in our DFT code, 3 runs (30 to 90 atoms): 28 to 119 s each on 16 vCPUs (AMD EPYC)."]}